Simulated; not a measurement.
{"formula": "FeZrBr6", "space_group": "C2/c", "property": "refractive index and optical absorption", "method": {"name": "r²SCAN+U+rVV10 by independent particles, moved to HSE06's gap, without excitons, local fields, phonons or spin–orbit coupling", "program": "dft", "known_error": "We have no test on magnets, and in our tests on 54 other crystals with direct gaps over 1.2 eV, it missed the refractive index measured below the gap by 3% on average."}, "notes": ["In a magnet one shift for all transitions is crude, and those within an ion's own shell, which colour many such crystals, are missing. Local fields would lower the index and the absorption most for light polarised perpendicular to its layers. In our tests on four layered semiconductors, that index less the one within the layers was 0.2 to 0.6 too high, so a large birefringence may be half the real one, and a small one many times too small or of the wrong sign.", "The onsets share the error of HSE06's gap. In our tests on 44 magnetic insulators of 3d metals, HSE06 missed the measured gap, mostly an edge of absorption, by 0.7 eV on average, and was usually too wide.", "Coordinates of k are in the reciprocal axes of the conventional cell.", "The remaining notes are on the crystal's structure and ground state.", "The crystal's structure is within 0.1 Å of space group P-31c.", "In our tests on five chlorides and bromides, the gap in r²SCAN with a U was up to 1.5 eV too narrow.", "r²SCAN+U+rVV10 can choose the wrong magnetic order, or give one to a crystal that really has none.", "With a U, an order of the d orbitals can distort a crystal far more than it really does."], "structure": {"cell": {"a": 6.607, "b": 11.415, "c": 12.457, "beta": 90.21}, "sites": [["Fe", "4e", 0, 0.0002, 0.25], ["Zr", "4e", 0, 0.3365, 0.25], ["Br", "8f", 0.1508, 0.1673, 0.3712], ["Br", "8f", 0.1722, 0.4926, 0.3738], ["Br", "8f", 0.1728, 0.1597, 0.8711]], "relaxed_in": "r²SCAN+U+rVV10 (U = 2.5 eV on Fe)", "starting_structure": "a calculated one, made by putting other elements into a structure from the Materials Project or the Crystallography Open Database and relaxing it with the learned potential PET-OMat"}, "values": {"refractive_index_at_long_wavelengths": 2.1, "electronic_permittivity": 4.42, "refractive_index_at_589_nm": 2.21, "refractive_index_at_589_nm_by_polarisation": {"at 16° from c": 2.17, "at 16° from a": 2.23, "along b": 2.23}, "birefringence_at_long_wavelengths": 0.047, "birefringence_at_589_nm": 0.062, "abbe_number": 12, "onset_of_direct_absorption_at_1_per_μm_eV": 3.12, "onset_above_band_gap_eV": 0.05, "onset_of_direct_absorption_at_10_per_μm_eV": 3.5, "direct_absorption_at_589_nm_per_μm": 0, "efficiency_of_an_ideal_solar_cell_0.5_μm_thick_by_direct_absorption_percent": 3.1}, "ground_state": {"method": "r²SCAN+U+rVV10", "program": "dft", "energy_above_hull_meV_per_atom": 0, "magnetic_order": "antiferromagnetic"}, "notes_on_the_results": {"notes": ["Every transition is moved up by 0.52 eV, which makes the least direct gap 3.11 eV, as in HSE06. The band gap in HSE06 is 3.07 eV, and without phonons nothing is absorbed between the two.", "The transition across r²SCAN+U+rVV10's least direct gap, at the zone-boundary point k = (0.5, 0.5, 0), is weak: its Kane energy 2|p|²/m is 0.01 eV, as a mean over polarisations. That is summed over the 2 transitions within about 0.03 eV of the lowest. The first transition at that point whose mean Kane energy is 1 eV or more lies 1.24 eV higher.", "Some polarisation reaches 1 per μm at 3.11 eV, and at 3.25 eV all of them do, a spread of 0.14 eV. The first polarisation lies at 27° from c and the last at 25° from a, 88° apart.", "Up to 10 eV, the mean ε₂, smoothed by 0.1 eV, has peaks of 5.1 at 4.1 eV, 5.2 at 6.4 eV, 4.1 at 7.5 eV and 4.2 at 8.6 eV.", "Sunlight (AM1.5G) offers 1.5 mA/cm² above the band gap of 3.07 eV, of which a film 500 nm thick on a mirror, with no reflection at its front, absorbs 1.2. With only the radiative loss of a perfect absorber with that gap, a film's efficiency would be 3.1%.", "The remaining notes are on the crystal's structure and ground state.", "The crystal's relaxation began in space group P-31c with 16 atoms in the primitive cell, and didn't keep that symmetry."]}, "run_times": {"this_property": ["HSE06 single point with band energies (16 atoms, 24 k-points, bands at 5 k-points, spin-polarised): 2.6 min on 16 vCPUs (AMD EPYC).", "r²SCAN+U+rVV10 single point with independent-particle optics (16 atoms, 96 k-points, 48-point k-mesh for the optics, 173 bands, k·p interpolation between the k-points, spin-polarised): 1.9 min on 16 vCPUs (Intel Xeon).", "r²SCAN+U+rVV10 single point with independent-particle optics (16 atoms, 96 k-points, 1 k-point for the optics, 55 empty bands, spin-polarised): 78 s on 16 vCPUs (AMD EPYC).", "Together these used 93 vCPU-minutes."]}}